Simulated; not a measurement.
{"formula": "Li3Ce2US6", "space_group": "C2/m", "property": "band gap", "method": {"name": "HSE06, without phonons or spin–orbit coupling", "program": "dft", "known_error": "We have no test on such magnets, and in our tests on four magnetic dioxides of actinides HSE06 missed the measured gap by 0.3 eV on average."}, "notes": ["Whether the gap is direct is judged in the zone of the magnetic cell, which is twice as large as the crystal's primitive cell and folds its bands.", "HSE06 with spin–orbit coupling isn't set up here for magnets.", "Spin–orbit coupling, which is left out, splits a partly filled f shell, and may change this gap markedly.", "The remaining notes are on the crystal's structure and ground state.", "r²SCAN leaves the 4f electron of trivalent Ce at the Fermi level, which can make an insulator a metal. A partly filled 4f shell has several states in r²SCAN, and a calculation can end in one that is up to 0.1 eV per atom above the lowest.", "A partly filled 5f shell has several states in r²SCAN, and a calculation can end in one that is up to 0.1 eV per atom above the lowest, with another gap and another ranking of the magnetic orders.", "The ground state's moments on uranium are the spins alone, without the orbital moments that spin–orbit coupling brings. The real moments on uranium, and their order, may be quite different, or they may vanish.", "r²SCAN puts the filled 5f levels of uranium too high and the empty ones too low, so the real gap may be much wider than r²SCAN's.", "r²SCAN can choose the wrong magnetic order, or give one to a crystal that really has none."], "structure": {"cell": {"a": 7.049, "b": 12.213, "c": 6.644, "beta": 110.66}, "sites": [["Li", "2a", 0, 0, 0], ["Li", "4g", 0, 0.3373, 0], ["Ce", "4h", 0, 0.167, 0.5], ["U", "2d", 0, 0.5, 0.5], ["S", "4i", 0.2565, 0, 0.7554], ["S", "8j", 0.2493, 0.336, 0.7563]], "relaxed_in": "r²SCAN", "starting_structure": "a calculated one from the Alexandria database"}, "values": {"band_gap_eV": 0.96, "gap_type": "direct", "least_direct_gap_eV": 0.96, "band_gap_with_spin_orbit_eV": null}, "ground_state": {"method": "r²SCAN", "program": "dft", "energy_above_hull_meV_per_atom": 44, "band_gap_eV": 0.36, "band_gap_with_spin_orbit_eV": 0.0, "magnetic_order": "antiferromagnetic"}, "run_times": {"this_property": ["HSE06 single point with band energies, 2 runs (24 atoms, 18 k-points, spin-polarised): 66 min (bands at 6 k-points) and 73 min (bands at 1 k-point) on 16 vCPUs (Intel Xeon).", "HSE06 single point with band energies (24 atoms, 18 k-points, bands at 6 k-points, spin-polarised): 12 min on 32 vCPUs (Intel Xeon).", "PBEsol+U single point, 2 runs (24 atoms, 9 k-points, spin-polarised): 26 to 96 s each on 4 vCPUs (Intel Xeon).", "PBEsol+U search for the lowest filling of the orbitals (24 atoms, 9 k-points, spin-polarised, light settings): 4.8 min on 4 vCPUs (Intel Xeon).", "Together these used 44 vCPU-hours."]}}